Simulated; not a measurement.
{"formula": "C22H36F8I2N2O2", "space_group": "P-1", "property": "electric field gradients and quadrupole couplings", "method": {"name": "r²SCAN+rVV10", "program": "dft", "known_error": "In our tests on 74 crystals, none a known magnet or with a U, 83 quadrupole couplings lay typically 10% from the measured ones, but small ones can be far off, and in four salts with nearly degenerate d orbitals Fe's Mössbauer splittings were mostly 1.6 to 3 times too large."}, "notes": ["The gradients are for atoms at rest. Vzz is the tensor's principal value of largest size. A coupling is the size of eQVzz/h, for the isotope's tabulated quadrupole moment Q (Stone, IAEA, INDC(NDS)-0833, 2021). A site's number counts its element's sites in the structure's order.", "Spin–orbit coupling is left out, which can move the gradients at and beside I. In our tests it moved some heavy elements' by next to nothing, and Bi's in Bi₂Se₃ by over half.", "The gradients are those of the magnetic state, whose order, uneven filling of the orbitals or slight distortion can give a site a gradient or an asymmetry that the structure's symmetry forbids. Where it makes a site's atoms differ, the largest is given. An NQR line leaves out the hyperfine field of that order, which would split it.", "Our tests had no ²H, and no ¹⁴N in a molecule. Where water or a CH₃, NH₃ or NH₄ group turns, a measured coupling is an average, and can be far smaller.", "The remaining notes are on the crystal's structure and ground state.", "r²SCAN+rVV10 can choose the wrong magnetic order, or give one to a crystal that really has none."], "caution": "Some of these results are doubtful; see the notes after them.", "values": {"sites": {"C1": {"Vzz_1e21_V_per_m2": -3.79, "asymmetry": 0.93}, "C2": {"Vzz_1e21_V_per_m2": 3.09, "asymmetry": 0.91}, "C3": {"Vzz_1e21_V_per_m2": -0.74, "asymmetry": 0.38}, "C4": {"Vzz_1e21_V_per_m2": 0.96, "asymmetry": 0.29}, "C5": {"Vzz_1e21_V_per_m2": 0.56, "asymmetry": 0.85}, "C6": {"Vzz_1e21_V_per_m2": 0.98, "asymmetry": 0.23}, "C7": {"Vzz_1e21_V_per_m2": 0.54, "asymmetry": 0.54}, "C8": {"Vzz_1e21_V_per_m2": 0.86, "asymmetry": 0.41}, "C9": {"Vzz_1e21_V_per_m2": 3.09, "asymmetry": 0.14}, "C10": {"Vzz_1e21_V_per_m2": 3.04, "asymmetry": 0.1}, "C11": {"Vzz_1e21_V_per_m2": 0.9, "asymmetry": 0.33}, "H1": {"Vzz_1e21_V_per_m2": 2.67, "asymmetry": 0.01, "isotope": "2H", "quadrupole_coupling_size_MHz": 0.184, "highest_NQR_line_MHz": 0.139}, "H2": {"Vzz_1e21_V_per_m2": 2.77, "asymmetry": 0.02, "isotope": "2H", "quadrupole_coupling_size_MHz": 0.192, "highest_NQR_line_MHz": 0.145}, "H3": {"Vzz_1e21_V_per_m2": 2.76, "asymmetry": 0.03, "isotope": "2H", "quadrupole_coupling_size_MHz": 0.191, "highest_NQR_line_MHz": 0.145}, "H4": {"Vzz_1e21_V_per_m2": 2.76, "asymmetry": 0.04, "isotope": "2H", "quadrupole_coupling_size_MHz": 0.191, "highest_NQR_line_MHz": 0.145}, "H5": {"Vzz_1e21_V_per_m2": 2.78, "asymmetry": 0.03, "isotope": "2H", "quadrupole_coupling_size_MHz": 0.192, "highest_NQR_line_MHz": 0.145}, "H6": {"Vzz_1e21_V_per_m2": 2.73, "asymmetry": 0.03, "isotope": "2H", "quadrupole_coupling_size_MHz": 0.189, "highest_NQR_line_MHz": 0.143}, "H7": {"Vzz_1e21_V_per_m2": 2.77, "asymmetry": 0.03, "isotope": "2H", "quadrupole_coupling_size_MHz": 0.191, "highest_NQR_line_MHz": 0.145}, "H8": {"Vzz_1e21_V_per_m2": 2.77, "asymmetry": 0.03, "isotope": "2H", "quadrupole_coupling_size_MHz": 0.191, "highest_NQR_line_MHz": 0.145}, "H9": {"Vzz_1e21_V_per_m2": 2.81, "asymmetry": 0.03, "isotope": "2H", "quadrupole_coupling_size_MHz": 0.194, "highest_NQR_line_MHz": 0.147}, "H10": {"Vzz_1e21_V_per_m2": 2.83, "asymmetry": 0.03, "isotope": "2H", "quadrupole_coupling_size_MHz": 0.196, "highest_NQR_line_MHz": 0.148}, "H11": {"Vzz_1e21_V_per_m2": 2.82, "asymmetry": 0.04, "isotope": "2H", "quadrupole_coupling_size_MHz": 0.195, "highest_NQR_line_MHz": 0.148}, "H12": {"Vzz_1e21_V_per_m2": 2.83, "asymmetry": 0.03, "isotope": "2H", "quadrupole_coupling_size_MHz": 0.196, "highest_NQR_line_MHz": 0.149}, "H13": {"Vzz_1e21_V_per_m2": 2.79, "asymmetry": 0.03, "isotope": "2H", "quadrupole_coupling_size_MHz": 0.193, "highest_NQR_line_MHz": 0.146}, "H14": {"Vzz_1e21_V_per_m2": 2.8, "asymmetry": 0.03, "isotope": "2H", "quadrupole_coupling_size_MHz": 0.193, "highest_NQR_line_MHz": 0.146}, "H15": {"Vzz_1e21_V_per_m2": 2.69, "asymmetry": 0.03, "isotope": "2H", "quadrupole_coupling_size_MHz": 0.186, "highest_NQR_line_MHz": 0.141}, "H16": {"Vzz_1e21_V_per_m2": 2.72, "asymmetry": 0.03, "isotope": "2H", "quadrupole_coupling_size_MHz": 0.188, "highest_NQR_line_MHz": 0.142}, "H17": {"Vzz_1e21_V_per_m2": 2.8, "asymmetry": 0.03, "isotope": "2H", "quadrupole_coupling_size_MHz": 0.193, "highest_NQR_line_MHz": 0.147}, "H18": {"Vzz_1e21_V_per_m2": 2.81, "asymmetry": 0.04, "isotope": "2H", "quadrupole_coupling_size_MHz": 0.194, "highest_NQR_line_MHz": 0.147}, "O": {"Vzz_1e21_V_per_m2": -20.8, "asymmetry": 0.9, "isotope": "17O", "quadrupole_coupling_size_MHz": 12.9, "highest_NQR_line_MHz": 3.46}, "N": {"Vzz_1e21_V_per_m2": -6.8, "asymmetry": 0.75, "isotope": "14N", "quadrupole_coupling_size_MHz": 3.36, "highest_NQR_line_MHz": 3.15}, "I": {"Vzz_1e21_V_per_m2": 125, "asymmetry": 0.02, "Vzz_axis": "towards a neighbouring C", "isotope": "127I", "quadrupole_coupling_size_MHz": 2082, "highest_NQR_line_MHz": 624}, "F1": {"Vzz_1e21_V_per_m2": 28.2, "asymmetry": 0.1}, "F2": {"Vzz_1e21_V_per_m2": 28.0, "asymmetry": 0.05}, "F3": {"Vzz_1e21_V_per_m2": 28.1, "asymmetry": 0.03}, "F4": {"Vzz_1e21_V_per_m2": 28.4, "asymmetry": 0.09}}}, "structure": {"cell": {"a": 5.594, "b": 10.91, "c": 12.157, "alpha": 67.31, "beta": 87.15, "gamma": 90.08}, "sites": [["C", "2i", 0.0608, 0.4312, 0.022], ["C", "2i", 0.1117, 0.3708, 0.1566], ["C", "2i", 0.0983, 0.3451, 0.6302], ["C", "2i", 0.2287, 0.0941, 0.8583], ["C", "2i", 0.249, 0.3411, 0.732], ["C", "2i", 0.2592, 0.093, 0.5739], ["C", "2i", 0.2612, 0.3396, 0.5286], ["C", "2i", 0.3796, 0.7633, 0.5268], ["C", "2i", 0.3913, 0.2135, 0.7832], ["C", "2i", 0.411, 0.2141, 0.5646], ["C", "2i", 0.4141, 0.7686, 0.1405], ["H", "2i", 0.0314, 0.7376, 0.3395], ["H", "2i", -0.005, 0.4361, 0.5997], ["H", "2i", 0.0716, 0.0855, 0.8119], ["H", "2i", 0.0938, 0.0832, 0.6281], ["H", "2i", 0.1375, 0.3485, 0.8054], ["H", "2i", 0.1598, 0.3432, 0.4527], ["H", "2i", 0.1675, 0.1055, 0.9406], ["H", "2i", 0.2125, 0.1036, 0.4845], ["H", "2i", 0.2646, 0.6811, 0.5293], ["H", "2i", 0.2722, 0.8517, 0.5067], ["H", "2i", 0.2894, 0.6883, 0.194], ["H", "2i", 0.3145, 0.8593, 0.1003], ["H", "2i", 0.3291, 0.0025, 0.8821], ["H", "2i", 0.3612, 0.0026, 0.6125], ["H", "2i", 0.374, 0.4267, 0.7009], ["H", "2i", 0.3824, 0.4267, 0.4958], ["H", "2i", 0.45, 0.7375, 0.6149], ["H", "2i", 0.4976, 0.7427, 0.0696], ["O", "2i", 0.3206, 0.8992, 0.2884], ["N", "2i", 0.4875, 0.8146, 0.3167], ["I", "2i", 0.244, 0.17, 0.2061], ["F", "2i", 0.0832, 0.654, 0.0015], ["F", "2i", 0.0902, 0.6326, 0.7772], ["F", "2i", 0.2729, 0.4487, 0.1792], ["F", "2i", 0.2725, 0.4442, 0.9601]], "relaxed_in": "r²SCAN+rVV10", "starting_structure": "a measured one from the Crystallography Open Database"}, "ground_state": {"method": "r²SCAN+rVV10", "program": "dft", "energy_above_hull_meV_per_atom": 262, "magnetic_order": "antiferromagnetic", "kind_of_order_is_decided_in_this_method": false}, "notes_on_the_results": {"notes": ["By Löwdin's projections, I's p orbital along the axis of Vzz holds 1.02 electrons, and the two across it 1.94 each on average. These counts move charge from anions to cations, so they compare only between sites with like neighbours, and to about 0.03 electron. In our tests such counts followed large changes of a gradient, but not always those of about 10%.", "Where the asymmetry is near 1, Vzz's sign and axis say little.", "The remaining notes are on the crystal's structure and ground state.", "Its volume ends 5% smaller than in the measured structure from which it began. The calculation leaves out thermal and zero-point expansion.", "The magnetic order is undecided, since the lowest states are too close to rank with confidence.", "The gap depends on the order: in r²SCAN+rVV10 and on the same k-points, another state, with a net moment of 1.0 μB per formula unit, has a gap that is 0.12 eV narrower.", "Where a spin is spread over several atoms, as here, the gap in r²SCAN+rVV10 was typically about half of HSE06's in our tests."]}, "run_times": {"this_property": ["r²SCAN+rVV10 single point with electric field gradients (72 atoms, 63 k-points, spin-polarised): 3.8 min on 16 vCPUs (Intel Xeon).", "r²SCAN+rVV10 single point (72 atoms, 63 k-points, spin-polarised): 3.7 min on 16 vCPUs (Intel Xeon).", "Together these used 2.0 vCPU-hours."]}}